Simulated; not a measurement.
{"formula": "SrCrSi4O10", "space_group": "P4/ncc", "property": "magnetic ground state among collinear orders", "method": {"name": "r²SCAN+U (U = 1 eV on Cr)", "program": "dft", "known_error": "On oxides and halides with a U in our tests, it told rightly whether a magnet has a net moment or is an antiferromagnet in 158 of 184, missed measured ordered moments by 0.3 μB on average, and gave an order to 10 of 11 that really have none. Its competing phases and elements may have used one too. Put on one zero, their energies agreed within 0.13 meV per atom in nine of ten, but about one magnetic run in fifty ended in another state."}, "notes": ["The moments are spins alone, and a site's is that within a sphere whose radius is about 0.4 of its atom's shortest bond.", "In our tests on oxides, the gap in r²SCAN with a U missed measured ones by 0.5 eV on average, and was about as often too wide as too narrow."], "caution": "Some of these results are doubtful; see the notes after them.", "structure": {"origin_choice": 2, "cell": {"a": 7.469, "c": 15.612}, "sites": [["Sr", "4b", 0.75, 0.25, 0], ["Cr", "4c", 0.25, 0.25, 0.0859], ["Si", "16g", 0.0089, 0.0731, 0.3494], ["O", "8f", 0.5365, 0.4635, 0.25], ["O", "16g", 0.0018, 0.2114, 0.8685], ["O", "16g", 0.0105, 0.1318, 0.0858]], "relaxed_in": "r²SCAN+U (U = 1 eV on Cr)", "starting_structure": "a measured one from the Crystallography Open Database"}, "values": {"magnetic_order": "antiferromagnetic", "kind_of_order_is_decided_in_this_method": false, "net_moment_μB_per_formula_unit": 0.0, "site_moments_μB": {"Cr": [3.01, -3.01]}, "list_of_orders": [{"order": "the ground state's order (spins opposed in all of the Cr–Cr pairs at 5.92 Å, all at 7.36 Å and none at 7.47 Å)", "energy_meV_per_magnetic_atom": -0.3}, {"order": "spins opposed in all of the Cr–Cr pairs at 5.92 Å, none at 7.36 Å and none at 7.47 Å", "energy_meV_per_magnetic_atom": -0.2}, {"order": "spins opposed in half of the Cr–Cr pairs at 5.92 Å, half at 7.36 Å and none at 7.47 Å", "energy_meV_per_magnetic_atom": -0.2}, {"order": "spins opposed in half of the Cr–Cr pairs at 5.92 Å, half at 7.36 Å and all at 7.47 Å", "energy_meV_per_magnetic_atom": -0.2}, {"order": "parallel spins", "energy_meV_per_magnetic_atom": 0}]}, "ground_state": {"method": "r²SCAN+U", "program": "dft", "energy_above_hull_meV_per_atom": 3}, "notes_on_the_results": {"notes": ["By their coarse meshes of k-points, the list's energies can be several meV off.", "The lowest orders that were compared lie within 1 meV per magnetic atom of each other, so in this method the crystal would order only below about 10 K, if at all, unless other pairs of spins couple more strongly.", "The lowest calculated mixture of competing phases rests on the fitted energy of Cr, with which that metal's compounds are usually off by 0.1 eV for each of its atoms, and seldom by over 0.3. Alloys and other metal-rich compounds of Cr are left out in r²SCAN+U, and one of them might lower the mixture.", "The magnetic order is undecided, since the lowest states are too close to rank with confidence. One of them has a net moment of 2.0 μB per formula unit, and the values are for another. Spins are opposed in all of the Cr–Cr pairs at 5.92 Å and in all at 7.36 Å. The spins form alternating (100) layers, 3.7 Å apart.", "This is the lowest state found from eight collinear starts. The list's distances and energies, per Cr, are from rougher runs with fewer k-points, on the structure relaxed from parallel spins. With the full k-points, and relaxed only where that promised a gain, this state lies 0.3 meV per Cr below parallel spins. Relaxing this order promised next to no gain, so its structure is the one to which the parallel start relaxed. The gap depends on the order: in r²SCAN+U and on the same k-points, another state, with a net moment of 2.0 μB per formula unit, has a gap that is 0.13 eV narrower. In the rougher runs, an opposed order at −0.3 meV per Cr has a gap in r²SCAN+U that is 0.24 eV wider than parallel spins'. The list leaves out further states, from −0.2 up.", "The electrons with a U may settle in several states, and this is the lowest that a search found in this cell."]}}